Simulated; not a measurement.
{"formula": "C16H10Fe2N2O5S", "space_group": "P-1", "property": "Mössbauer parameters", "of": {"nucleus": "57Fe"}, "method": {"name": "r²SCAN+rVV10", "program": "dft", "known_error": "In our tests its isomer shifts missed 37 measured ones by 0.07 mm/s on average, and its splittings were typically a quarter off, but far more in FeSi, FeP and FeSe and where d orbitals are nearly degenerate."}, "notes": ["The parameters are for atoms at rest. Velocities are for the γ ray of 14.41 keV. The splitting has the sign of eQVzz, for the excited level's tabulated quadrupole moment Q of +160 mb (Stone, IAEA, INDC(NDS)-0833, 2021). A site's number counts its element's sites in the structure's order.", "The isomer shift is against α-iron, at room temperature, from the density at the nucleus by a straight line that is fitted to the measured shifts of 37 sites.", "The remaining notes are on the crystal's structure and ground state.", "In a crystal of molecules, the gap in r²SCAN+rVV10 was typically 35 to 45% narrower than by G₀W₀ in our tests."], "values": {"sites": {"Fe1": {"isomer_shift_mm_per_s": -0.09, "quadrupole_splitting_mm_per_s": 1.28, "Vzz_1e21_V_per_m2": 7.47, "asymmetry": 0.4, "Vzz_axis": "at 90° to its shortest bond (to C)"}, "Fe2": {"isomer_shift_mm_per_s": -0.26, "quadrupole_splitting_mm_per_s": 0.56, "Vzz_1e21_V_per_m2": 3.27, "asymmetry": 0.35, "Vzz_axis": "at 27° to its shortest bond (to C)"}}, "mean_isomer_shift_mm_per_s": -0.18}, "structure": {"cell": {"a": 8.841, "b": 9.099, "c": 11.464, "alpha": 102.63, "beta": 102.1, "gamma": 107.34}, "sites": [["N", "2i", 0.0692, 0.036, 0.3179], ["N", "2i", 0.1784, 0.3743, 0.1532], ["H", "2i", 0.0741, 0.693, 0.4599], ["H", "2i", 0.1112, 0.5438, 0.2608], ["H", "2i", 0.1821, 0.0327, 0.7013], ["H", "2i", 0.1534, 0.107, 0.9241], ["H", "2i", 0.1924, 0.263, 0.6163], ["H", "2i", 0.1867, 0.7455, 0.1504], ["H", "2i", 0.3023, 0.6808, 0.9712], ["H", "2i", 0.3323, 0.8703, 0.4357], ["H", "2i", 0.3312, 0.4123, 0.912], ["H", "2i", 0.367, 0.1806, 0.0027], ["Fe", "2i", 0.1095, 0.2142, 0.2448], ["Fe", "2i", 0.3858, 0.1677, 0.3093], ["C", "2i", 0.0721, 0.06, 0.6712], ["C", "2i", 0.0761, 0.1867, 0.6224], ["C", "2i", 0.0719, 0.7893, 0.4188], ["C", "2i", 0.0997, 0.8148, 0.8121], ["C", "2i", 0.1611, 0.3621, 0.3882], ["C", "2i", 0.1614, 0.5192, 0.1836], ["C", "2i", 0.2136, 0.0126, 0.3524], ["C", "2i", 0.2037, 0.6316, 0.1213], ["C", "2i", 0.2167, 0.8892, 0.4061], ["C", "2i", 0.2376, 0.3381, 0.0555], ["C", "2i", 0.2461, 0.1743, 0.0149], ["C", "2i", 0.2678, 0.5956, 0.0224], ["C", "2i", 0.2841, 0.4468, 0.9895], ["C", "2i", 0.4508, 0.2778, 0.4682], ["C", "2i", 0.4848, 0.6759, 0.7345], ["C", "2i", 0.4959, 0.0366, 0.2975], ["O", "2i", 0.1892, 0.4623, 0.4799], ["O", "2i", 0.2388, 0.832, 0.8414], ["O", "2i", 0.4015, 0.5767, 0.7644], ["O", "2i", 0.441, 0.0577, 0.7107], ["O", "2i", 0.4925, 0.3453, 0.5737], ["S", "2i", 0.1956, 0.0566, 0.1189]], "relaxed_in": "r²SCAN+rVV10", "starting_structure": "a measured one from the Crystallography Open Database"}, "ground_state": {"method": "r²SCAN+rVV10", "program": "dft", "energy_above_hull_meV_per_atom": 289, "magnetic_order": "none"}, "notes_on_the_results": {"notes": ["By Löwdin's projections, Fe1's d orbitals hold 6.81 electrons, and dxy + dx²−y² − (dxz + dyz)/2 − dz² is +0.19, with z along the axis of Vzz; Fe2's d orbitals hold 6.90 electrons, and dxy + dx²−y² − (dxz + dyz)/2 − dz² is −0.01, with z along the axis of Vzz. These counts move charge from anions to cations, so they compare only between sites with like neighbours, and to about 0.03 electron. A positive imbalance makes Vzz more positive, but uneven p orbitals, which aren't counted, often outweigh it.", "The remaining notes are on the crystal's structure and ground state.", "Its volume ends 8% smaller than in the measured structure from which it began. The calculation leaves out thermal and zero-point expansion."]}, "run_times": {"this_property": ["r²SCAN+rVV10 single point with electric field gradients (72 atoms, 60 k-points): 2.5 min on 16 vCPUs (Intel Xeon).", "r²SCAN+rVV10 single point (72 atoms, 60 k-points): 2.3 min on 16 vCPUs (Intel Xeon).", "Together these used 77 vCPU-minutes."]}}